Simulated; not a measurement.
{"property": "capture of carriers at a defect's level", "host": "Hf₀.₅Zr₀.₅O₂ in hafnia's polar orthorhombic form, with Hf and Zr in alternate (001) planes", "formula": "HfZrO4", "space_group": "Pc", "defect": "Mg on a site of Hf next to Sr on a site of Hf", "symbol": "Mg_Hf–Sr_Hf", "level": "(+2/+1)", "series": ["Capture at the levels of Mg_Hf–Sr_Hf in Hf₀.₅Zr₀.₅O₂ in hafnia's polar orthorhombic form, with Hf and Zr in alternate (001) planes", "Capture at the (+2/+1) level of Mg_Hf in Hf₀.₅Zr₀.₅O₂ in hafnia's polar orthorhombic form, with Hf and Zr in alternate (001) planes, alone and with a neighbouring defect", "Capture at the (+2/+1) level of Sr_Hf in Hf₀.₅Zr₀.₅O₂ in hafnia's polar orthorhombic form, with Hf and Zr in alternate (001) planes, alone and with a neighbouring defect"], "method": "Every value is calculated by DFT, and not measured, in our plane-wave PAW DFT code. Each is under its method's name: the screened hybrid HSE06; DD-r²SCAN, which is r²SCAN with a share of 1/ε∞ = 0.205 of unscreened exact exchange; the middle-range hybrid HISS; or plain r²SCAN, whose gap is too narrow. The cell has 144 sites, on r²SCAN's lattice, with one mean-value k-point and smooth cutoffs centred on 510 eV (HSE06 and HISS) and 540 eV (DD-r²SCAN and r²SCAN). Each charge's start came from a search of many sites, shapes and spins in r²SCAN and HSE06, on an earlier build. HSE06 relaxed those starts. To find two states that a downhill path joins, one charge's structure is then given the other charge and relaxed. Each method relaxed both states at those spins, and followed each along the line through the minima, with closed shells kept unpolarised. Lower electronic states were searched for at both minima's structures, and not at the other points. The points take a looser SCF tolerance than the default, which moved a test's energy by under 0.2 meV. Where the carrier leaves its orbital on the defect, the difference of the two curves is extended as a straight line. Levels have Kumagai and Oba's correction (Phys. Rev. B 89, 195205), and count from that method's own band edges. The ions beyond the cell are added, as a second vibration that a point charge displaces, to the relaxation energies, Huang–Rhys factors, light, barriers and cross-sections. Cross-sections follow Alkauskas, Yan and Van de Walle (Phys. Rev. B 90, 075202), on each method's anharmonic curves. All take HSE06's electron–phonon coupling with the bands within 26 meV of the edge, uncorrected for the cell's charge, and a point charge's Sommerfeld factor at HSE06's harmonic mean mass. That analysis is by our own code. There is no spin–orbit coupling, dispersion term, vibrational entropy or narrowing of the gap by vibrations.", "lab_check": {"result": "This kind missed most of the marks that were set before it was compared with measurements. Only its levels passed. The figures are HSE06's, mostly for Si, Ge and GaN, and no gate oxide or silicon nitride was checked.", "levels": "Passed in HSE06 and DD-r²SCAN, and missed in the other two. 55 of 57 were found, and missed by 0.13 eV on average (10% of the gap), and by up to 0.67. DD-r²SCAN's missed by 0.13, HISS's by 0.18 and r²SCAN's by 0.28. Differences within a host missed by 0.14 eV, which is 90% of their mean size, though those over 0.2 eV had the right sign in 93% of pairs. The only three in oxides (Ga₂O₃ and ZnO) were all about 0.4 eV too shallow (34 to 71% of their depth). HSE06's gaps of GaN and AlN are 8% too narrow, and the other hybrids' 5 to 16% too wide. Oxides' gaps may be further off.", "relaxation_energies": "Missed. 20 were too large by 0.17 eV on average (53% of the measured mean), as an offset and not a factor, and the other hybrids' were larger still. In GaN about 0.07 eV of that comes from how the measured ones are defined. Changes within a host were good to 28%, and those over 0.1 eV had the right sign in 96% of pairs. Ten phonon energies were 37% too low, largely as they leave out the ions beyond the cell.", "light": "Missed. All 16 energies were too low, by 0.45 eV on average (17%; DD-r²SCAN's missed by 12% and HISS's by 11%) and by up to 1.3 in ZnO, though changes over 0.2 eV within a host all had the right sign. Ten widths in GaN were within 11% on average, but their order was unreliable.", "cross_sections": "Missed badly. 30 of 44 got a value. The 16 that release under three times their relaxation energy were off by a median factor of 10, and by up to 10⁵. The other 14 were off by a median factor of about 6,000, and by up to 10¹⁰ or more, nearly all too low, as were all 7 at attractive centres.", "barriers": "Missed. The cross-sections' own had a value for only 11, which missed by 0.02 eV on average, or as much as their size. Of the 16 classical barriers on the curves, 8 were under 0.1 eV, and the rest were 0.12 to 2.3 eV. So a high barrier or a small cross-section here doesn't show that the real capture is slow."}, "known_error": "A random sample, of 69 levels of 25 defects, was repeated in HSE06 in a cell about twice as large, at one k-point. In gaps over 2 eV the levels moved by 0.3% of the gap on average, the relaxation energies by 1.5% of their mean and the barriers by 5% of theirs. In narrower gaps those were 1.3%, 7% and 27%, the last mostly in a few cases. Cross-sections typically moved under twofold, but at worst by over 10⁵ (in Ge). By the later, fuller set of those repeats, about one in nine distances between the minima, and one in seven Huang–Rhys factors, moved by 10% or more. Searching 26 crossings in all coordinates changed their barriers by about 20% of their mean, and lowered 5 by over 0.1 eV. In a small cell, VASP's HSE06 repeated 172 sums of the two relaxation energies to 0.3% of their mean in the wider gaps, and to 0.5% in the narrower. In one more it ended in another electronic state, and was 55% higher. A barrier that rests on an extended curve is rough. Searching 61 defects again, with three times the random moves, found a lower state at 7 of their 183 stable charges (4%).", "definitions": "Q is the mass-weighted distance along the straight line from the higher charge's minimum (x = 0) to the lower's (x = 1). A charge's relaxation energy is its energy at the other's structure above its own minimum. Its phonon energy is from the cell's curvature along Q about that minimum, and its Huang–Rhys factor counts the phonons in its relaxation. A barrier on the curves is the least classical energy at which the two states meet, with the carrier at its band's edge. Tunnelling or a crossing off the line can make a real activation energy far lower, and a repulsive centre's field adds to it. Marcus's is (released − λ)²/4λ, for the mean relaxation energy λ, where the two are within twofold. A capture is inverted if it releases more than the final charge's relaxation energy. Light's energies are vertical ones, between the level and that band's edge. They're given where they lie in the gap and both charges keep the carrier on the defect, and don't show that it glows. A width is at half height, for a Gaussian. It takes one vibration along the line for all those in the cell, and so is narrower than they would give wherever soft and stiff ones both take part. A cross-section is for direct capture by many phonons alone, into one final structure, and is the coefficient over √(3kT/m), with the density-of-states mass. It leaves out capture through excited or hydrogen-like states, other vibrations, Auger capture and light, so a real one can be far larger. The carrier is taken to be in its band, though many oxides trap holes by themselves. A host's atom between the sites, with an empty site beside it, has sometimes just swung aside by about 1 Å, with its bonds whole. A small v is a vacancy.", "notes_with_values_in_HSE06_unless_they_name_another_method": ["In this host HSE06 traps a hole with no defect, about 0.35 eV from its band's edge. So a defect binds one only by as much as its level is deeper than that.", "Some of these results are doubtful; see the notes after them."], "band_gap_eV": {"HSE06": 5.62, "DD-r²SCAN": 6.33, "HISS": 6.49, "r²SCAN": 4.47}, "level_above_valence_band_eV": {"HSE06": 0.49, "DD-r²SCAN": 0.86, "HISS": 0.94, "r²SCAN": -0.17}, "distance_between_the_minima_u½Å": {"HSE06": 3.06, "DD-r²SCAN": 3.07, "HISS": 3.22, "r²SCAN": 2.88}, "longest_move_of_an_atom_Å": {"HSE06": 0.34, "DD-r²SCAN": 0.31, "HISS": 0.16, "r²SCAN": 0.33}, "part_of_each_relaxation_energy_from_ions_beyond_the_cell_eV": 0.29, "states": [{"charge": 2, "net_spin_μB": 2, "structure_in_HSE06": "One Mg lies 0.33 Å from a 7-fold site of Hf, with 7 O at 2.00 to 2.34 Å. Those two atoms are 3.84 Å apart. Of the host's other atoms, these have drawn together: O–O from 2.72 to 1.46 Å, O–O from 2.54 to 1.45 Å and Hf–O from 3.28 to 2.28 Å.", "relaxation_is_a_rough_one_from_an_extended_curve_in": "HSE06 and DD-r²SCAN", "relaxation_energy_eV": {"HSE06": 1.12, "DD-r²SCAN": 1.2, "HISS": 1.31}, "phonon_energy_meV": {"HSE06": 31, "DD-r²SCAN": 31, "HISS": 29}, "Huang_Rhys_factor": {"HSE06": 30.0, "DD-r²SCAN": 33.0, "HISS": 38.0}}, {"charge": 1, "net_spin_μB": 1, "structure_in_HSE06": "One Sr lies on a 7-fold site of Hf, with 8 O at 2.36 to 2.99 Å. Those two atoms are 3.86 Å apart. Of the host's other atoms, these have drawn together: O–O from 2.72 to 1.46 Å, O–O from 2.54 to 1.45 Å and Hf–O from 3.28 to 2.30 Å.", "relaxation_energy_eV": {"HSE06": 1.55, "DD-r²SCAN": 1.57, "HISS": 1.46, "r²SCAN": 1.16}, "phonon_energy_meV": {"HSE06": 32, "DD-r²SCAN": 32, "HISS": 31}, "Huang_Rhys_factor": {"HSE06": 43.0, "DD-r²SCAN": 43.0, "HISS": 41.0}}], "electron_capture": {"reaction": "Mg_Hf–Sr_Hf(+2) + e⁻ → Mg_Hf–Sr_Hf(+1)", "centre": "attractive", "energy_released_eV": {"HSE06": 5.13, "DD-r²SCAN": 5.47, "HISS": 5.55, "r²SCAN": 4.63}, "barrier_rests_on_an_extended_curve_in": "HSE06, DD-r²SCAN and HISS", "barrier_on_the_curves_eV": {"HISS": "over 2.5"}, "Marcus's_barrier_eV": {"HSE06": "over 2.5", "DD-r²SCAN": "over 2.5", "HISS": "over 2.5"}, "emitted_light_eV": {"HSE06": 3.58, "DD-r²SCAN": 3.9, "HISS": 4.09, "r²SCAN": 3.47}, "its_width_at_0_K_eV": {"HSE06": 0.65, "DD-r²SCAN": 0.65, "HISS": 0.58}, "doubts_on_the_cross_section": "In HSE06 the capture releases over three times its relaxation energy, where one vibration gives far too little, and other routes usually take over. An attractive centre often captures much faster through its hydrogen-like states.", "direct_multiphonon_cross_section_at_300_K_cm²": {"HSE06": "under 1e-24", "DD-r²SCAN": "under 1e-24", "HISS": "under 1e-24"}, "in_HSE06": {"coupling_eV_per_u½Å": 0.0087, "coupling_taken_at": "Mg_Hf–Sr_Hf(+2)", "Sommerfeld_factor_at_300_K": 18.0}}, "hole_capture": {"reaction": "Mg_Hf–Sr_Hf(+1) + h⁺ → Mg_Hf–Sr_Hf(+2)", "centre": "repulsive", "energy_released_eV": {"HSE06": 0.49, "DD-r²SCAN": 0.86, "HISS": 0.94, "r²SCAN": -0.17}, "barrier_rests_on_an_extended_curve_in": "DD-r²SCAN", "barrier_on_the_curves_eV": {"DD-r²SCAN": 0.03, "HISS": 0.03}, "Marcus's_barrier_eV": {"HSE06": 0.13, "DD-r²SCAN": 0.05, "HISS": 0.04}, "absorbed_light_that_frees_the_carrier_eV": {"HSE06": 2.04, "DD-r²SCAN": 2.44, "HISS": 2.4, "r²SCAN": 0.99}, "direct_multiphonon_cross_section_at_300_K_cm²": {"HSE06": 1.7e-17, "DD-r²SCAN": 3.6e-16, "HISS": 3.4e-16}, "its_range_among_the_hybrids_in_decades": 1.3, "in_HSE06": {"coupling_eV_per_u½Å": 0.045, "coupling_taken_at": "Mg_Hf–Sr_Hf(+2)", "Sommerfeld_factor_at_300_K": 0.016, "coefficient_at_300_K_cm³_per_s": 1.2e-10, "cross_section_cm²": {"150 K": 1.1e-18, "450 K": 6.3e-17}, "its_activation_energy_near_300_K_eV": 0.09}}, "agreement_between_methods": {"the_level_lies": {"in the gap's lower half": "HSE06, DD-r²SCAN and HISS", "outside the gap": "r²SCAN"}, "the_lower_barrier_on_the_curves_is": {"the hole's": "HSE06, DD-r²SCAN and HISS"}, "the_electron's_capture_is": {"inverted": "HSE06, DD-r²SCAN and HISS"}, "the_hole's_capture_is": {"not inverted": "HSE06, DD-r²SCAN and HISS"}, "range_of_λ_among_the_hybrids_as_percent_of_its_mean": 4}, "atoms_in_HSE06": {"orbital_that_takes_the_carrier": "By Löwdin's projections at x = 0.5 and one k-point, which can make like atoms differ, it has 47% on O14 (mostly p) and 31% on O12 (mostly p), and 10% on the half of the atoms that is furthest from the defect.", "bonds_and_near_distances_that_change_most_Å_from_+2_to_+1": ["O12–O14 2.21 → 2.66", "O12–Hf1 2.955 → 3.301", "O12–Sr1 2.598 → 2.405", "O7–O14 2.96 → 3.09", "O14–Hf2 2.132 → 2.022", "O14–Hf1 2.181 → 2.091", "O13–Zr1 2.180 → 2.266", "O15–Zr2 2.132 → 2.210"], "columns": "atom | place at x = 0, in Å from the defect's middle | move to x = 1, in Å | moments at x = 0 and 1, in μB | Bader charges likewise", "nearest_atoms": ["Mg1 | 1.34 -1.37 0.00 | 0.01 0.00 0.01 | 0.01 0.01 | 1.77 1.77", "Sr1 | -1.34 1.37 0.00 | 0.00 0.01 -0.04 | 0.02 0.00 | 1.65 1.64", "O1 | 1.33 0.42 -0.88 | 0.02 -0.01 0.00 | 0.00 0.00 | -0.77 -0.77", "O2 | -0.11 -1.99 1.26 | 0.04 -0.07 -0.01 | 0.01 0.01 | -1.43 -1.43", "O3 | 2.58 -2.42 1.26 | 0.02 -0.01 0.00 | 0.00 0.01 | -1.42 -1.42", "O4 | 2.47 -2.44 -1.35 | 0.00 -0.01 0.01 | 0.00 0.00 | -1.43 -1.43", "O5 | -0.28 -2.06 -1.38 | 0.00 -0.01 0.00 | 0.00 0.00 | -1.40 -1.40", "O6 | 2.77 0.17 -0.82 | 0.02 -0.01 -0.02 | 0.01 0.01 | -0.79 -0.80", "O7 | 1.89 0.05 1.78 | 0.04 -0.01 0.03 | 0.80 0.75 | -0.84 -0.88", "O8 | -2.77 2.73 1.28 | -0.01 -0.01 0.00 | 0.00 0.00 | -1.36 -1.36", "O9 | -0.06 2.98 -1.37 | 0.01 0.01 0.00 | 0.00 0.00 | -1.39 -1.40", "O10 | -0.03 3.04 1.26 | -0.01 0.02 0.02 | 0.01 0.00 | -1.37 -1.37", "O11 | -2.94 2.69 -1.36 | -0.02 0.01 -0.01 | 0.00 0.00 | -1.37 -1.37", "O12 | -0.58 0.60 2.36 | 0.05 -0.10 -0.32 | 0.46 0.11 | -1.08 -1.29", "Zr1 | 1.04 1.86 2.55 | -0.08 -0.10 0.02 | 0.00 -0.01 | 2.72 2.72", "Zr2 | -1.67 -1.17 2.60 | 0.05 0.05 -0.05 | 0.01 0.00 | 2.73 2.73", "O13 | 2.60 2.67 1.25 | -0.02 -0.01 0.00 | 0.02 0.01 | -1.38 -1.38", "O14 | 0.47 0.64 4.30 | 0.04 0.07 0.17 | 0.51 0.00 | -1.05 -1.37", "Hf1 | -1.33 1.65 5.01 | 0.05 -0.03 0.03 | 0.00 0.00 | 2.79 2.78", "Hf2 | 1.39 -1.12 5.08 | -0.03 0.10 0.00 | 0.01 0.00 | 2.79 2.78", "O15 | -2.89 -2.42 3.82 | 0.01 0.01 -0.01 | 0.00 0.00 | -1.38 -1.39"]}, "curves_in_HSE06": {"columns": "x | Q in u½Å | the cell's energy in eV above its own minimum, of Mg_Hf–Sr_Hf(+2) | of Mg_Hf–Sr_Hf(+1). Brackets mark a point that the curve leaves out, as one charge's electrons are changing their state there or before it, and a dash one that wasn't obtained.", "points": ["-1.36 | -4.14 | 2.612 | –", "-1.03 | -3.15 | 1.423 | –", "-0.71 | -2.16 | 0.625 | –", "-0.38 | -1.15 | 0.167 | (1.675)", "0.00 | 0.00 | 0.000 | 1.264", "0.25 | 0.76 | 0.064 | 0.692", "0.50 | 1.53 | 0.237 | 0.300", "0.75 | 2.29 | 0.489 | 0.073", "1.00 | 3.06 | (0.719) | 0.000", "1.34 | 4.11 | (0.848) | 0.132", "1.74 | 5.31 | – | 0.591", "2.14 | 6.55 | – | 1.395", "2.57 | 7.86 | – | 2.596"]}, "host_crystal": {"primitive_cell_Å": ["0.0000 5.0511 0.0000", "-0.0077 0.0000 5.0781", "5.2654 0.0000 -0.0080"], "supercell_matrix": [[-2, 1, -1], [1, -2, -1], [-1, -2, 1]], "nearest_image_Å": 12.5, "means_over_directions_in_r²SCAN": {"optical_permittivity": 4.88, "static_permittivity": 23.6, "mean_longitudinal_optical_phonon_meV": 83}, "masses_of_one_band_and_valley_in_HSE06": {"electron": {"density_of_states": 1.8, "harmonic_mean": 1.8}, "hole": {"density_of_states": 2.5, "harmonic_mean": 1.7}}}, "notes_on_the_results": {"notes_with_values_in_HSE06_unless_they_name_another_method": ["The search for starts, in HSE06 or r²SCAN, met a state well under its own lowest Mg_Hf–Sr_Hf(+2), at this charge or another, in which the host had rearranged further or another defect had formed. That state wasn't taken as a start.", "The search for starts, in HSE06 or r²SCAN, met a state a little under its own lowest Mg_Hf–Sr_Hf(+1), at this charge or another, in which the host had rearranged further or another defect had formed. That state wasn't taken as a start.", "In r²SCAN the level lies outside the gap, so one of the two charges would give up its carrier to a band.", "In r²SCAN the two states didn't keep one localised orbital and their own minima along the line, so there are no curves.", "With no defect, this host traps two holes in HSE06 as an O–O bond, and this level is little deeper than that, if at all. "]}, "run_times": ["HSE06 relaxation and search for lower electronic states in our DFT code, 3 runs (144 atoms): 36 to 55 s each on one H100.", "HSE06 in our DFT code: both charges' relaxations, the points of both curves, and the searches for lower electronic states (144 atoms): 280 s on one H100.", "HSE06 relaxation of the perfect supercell, and band edges in the primitive cell, in our DFT code (144 atoms): 24 s on one H200.", "HSE06 electron–phonon couplings with the band edges in our DFT code (144 atoms): 112 s on one H100.", "DD-r²SCAN in our DFT code: both charges' relaxations, the points of both curves, and the searches for lower electronic states (144 atoms): 370 s on one H100.", "DD-r²SCAN relaxation of the perfect supercell, and band edges in the primitive cell, in our DFT code (144 atoms): 24 s on one H200.", "HISS in our DFT code: both charges' relaxations, the points of both curves, and the searches for lower electronic states (144 atoms): 400 s on one H100.", "HISS relaxation of the perfect supercell, and band edges in the primitive cell, in our DFT code (144 atoms): 34 s on one H200.", "r²SCAN in our DFT code: both charges' relaxations, the points of both curves, and the searches for lower electronic states (144 atoms): 1,564 s on 32 vCPUs (AMD EPYC 9755).", "r²SCAN relaxation of the perfect supercell, and band edges in the primitive cell, in our DFT code (144 atoms): 17 s on 32 vCPUs (AMD EPYC)."]}